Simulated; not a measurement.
{"formula": "GdNi2O4", "space_group": "Fd-3m", "property": "relaxed structure and formation energy", "method": {"name": "r²SCAN+U (U = 2.4 eV on Ni)", "program": "dft", "known_error": "On oxides and halides with a U in our tests, it missed measured formation enthalpies by 0.03 eV per atom and volumes by 1% on average. Its competing phases and elements may have used one too. Put on one zero, their energies agreed within 0.13 meV per atom in nine of ten, but about one magnetic run in fifty ended in another state."}, "notes": ["A learned potential took the relaxation's first steps, and DFT finished it. No distortion of lower symmetry was looked for, except any that an order of spins or orbitals brings, so the crystal may be unstable against one.", "The hull is built from a list of measured and predicted phases of these elements, in the same method. Most of those were relaxed by a learned potential and then loosely by DFT, which in a few left the potential's cell as it was.", "The energies of the metals with a U, and of O₂, F₂ and Cl₂, each have a shift that is fitted to measured formation enthalpies.", "The states at the Fermi level are averaged over about 0.1 eV.", "The formation energy is relative to ferromagnetic hcp Gd, Ni's fitted energy and O₂'s fitted energy.", "r²SCAN+U can choose the wrong magnetic order, or give one to a crystal that really has none."], "caution": "Some of these results are doubtful; see the notes after them.", "values": {"formation_energy_eV_per_atom": -1.909, "energy_above_hull_meV_per_atom": 192, "band_gap_eV": 0.0, "states_at_fermi_level_per_eV_per_atom": 0.52, "unenhanced_sommerfeld_coefficient_mJ_per_K2_per_mol_of_atoms": 1.22, "density_g_per_cm3": 6.77, "volume_Å3_per_atom": 11.86, "magnetic_order": "ferromagnetic", "kind_of_order_is_decided_in_this_method": true, "net_moment_μB_per_formula_unit": 10.0, "dimensions_of_bonding": 3, "is_polar": false, "nearest_neighbours_Å": {"Ni–O": 2.04, "Gd–O": 2.15}, "neighbours": {"Gd": "4 O at 2.15 Å [GdO₄ tetrahedron]", "Ni": "6 O at 2.04 Å [NiO₆ octahedron, angles 81 to 99°]", "O": "3 Ni at 2.04 Å and 1 Gd at 2.15 Å"}, "shortest_distances_of_other_pairs_Å": {"Ni–Ni": 3.08, "Gd–Ni": 3.62, "Gd–Gd": 3.78}, "lowest_mixture_of_other_formulas": [{"formula": "GdNiO3", "space_group": "Pnma", "share_of_atoms": 0.714, "formation_energy_eV_per_atom": -2.448, "structure_is_from": "the Materials Project"}, {"formula": "NiO", "space_group": "Fm-3m", "share_of_atoms": 0.286, "formation_energy_eV_per_atom": -1.234, "structure_is_from": "the Materials Project"}], "energy_above_that_mixture_meV_per_atom": 192}, "structure": {"origin_choice": 2, "cell": {"a": 8.724}, "sites": [["Gd", "8a", 0.125, 0.125, 0.125], ["Ni", "16d", 0.5, 0.5, 0.5], ["O", "32e", 0.2673, 0.2673, 0.2673]], "relaxed_in": "r²SCAN+U (U = 2.4 eV on Ni)", "before_relaxation": {"source": "a calculated one from the Open Quantum Materials Database", "space_group": "Fd-3m", "origin_choice": 2, "cell": {"a": 8.711}, "sites": [["Gd", "8a", 0.125, 0.125, 0.125], ["Ni", "16d", 0.5, 0.5, 0.5], ["O", "32e", 0.2667, 0.2667, 0.2667]]}}, "notes_on_the_results": {"notes": ["In a separate calculation of its elastic constants at 0 K, a strain lowered the structure's energy, so it came out mechanically unstable. These values are for it undistorted.", "Another structure of this formula, one built by analogy with a form of GdPd₂O₄, in space group P-1, lies 68 meV per atom below the crystal. That structure has a formation energy of −1.978 eV per atom and 10.8 Å³ per atom, and is listed with 14 atoms in its primitive cell. On its own mesh of k-points, that structure's gap is 0.7 eV in r²SCAN+U (a full calculation may find another magnetic order, and a gap that differs by about 1 eV).", "Occupations of the d shells' natural orbitals, out of 1 for each spin, with U = 2.4 eV on Ni: Ni, majority 1.00 × 3, 0.93 × 2 and minority 1.00 × 2, 0.99, 0.18 × 2.", "The electrons with a U may settle in several states, and this is the lowest that a search found in this cell.", "The crystal comes out as a metal with its U, which suits insulators: a U favours moments, and an order of charges or orbitals that would open a gap can be missed."]}, "run_times": {"relaxation_and_ground_state": ["The learned potential PET-OMat, first guess at the structure, which DFT may not use (14 atoms): 11 s on 4 vCPUs (AMD EPYC).", "r²SCAN+U single point, 11 runs (14 atoms, spin-polarised): from 6 s (3×3×3 k-mesh, light settings) to 83 s (8×8×8 k-mesh) on 4 vCPUs, summing to 3.9 min.", "r²SCAN+U single point, 2 runs (28 atoms, 108 k-points, spin-polarised, light settings): 24 to 27 s each on 16 vCPUs (AMD EPYC).", "r²SCAN+U search for the lowest filling of the orbitals, 2 runs (14 atoms, 16 k-points, spin-polarised, light settings): 10 to 13 s each on 4 vCPUs.", "r²SCAN+U relaxation (14 atoms, 6×6×6 k-mesh, spin-polarised, 4 steps): 14 s on 4 vCPUs (AMD EPYC 9R45).", "r²SCAN+U single point with band energies, 2 runs (14 atoms, 8×8×8 k-mesh, spin-polarised): 7 s (bands at 18 k-points) and 37 s (bands at 68 k-points) on 16 vCPUs (AMD EPYC).", "r²SCAN+U single point with band energies (14 atoms, 8×8×8 k-mesh, bands at 28 k-points, spin-polarised): 24 s on 4 vCPUs (Intel Xeon 6975P-C).", "Together these used 46 vCPU-minutes."]}}